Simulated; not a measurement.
{"material": "amorphous Si₆₄B₃₆ at 2.259 g/cm³", "family": "covalent amorphous films", "design": {"base": "Si", "second": "B", "second_percent": 36, "third": null, "third_percent": 0, "fourth": null, "fourth_percent": 0, "packing": 96}, "nominal_atomic_percent": {"B": 36.0, "Si": 64.0}, "method": "One cell of this glass, which learned potentials quenched from the melt and DFT then relaxed. One cell's values scatter about the glass's. Springs hindered gas molecules from forming while it was hot, and where there is Si they also hinder any O from bonding to C or H. The density is an input. So fast a quench leaves far more dangling bonds than a real film has, and the composition may really crystallise or unmix. VASP then calculated the cells in r²SCAN+rVV10 at one k-point, without spin. A cell counts as relaxed if no force is over 0.15 eV/Å. A learned potential proposes how the ions follow a strain or a field, and directions in which it slides are pinned. That can leave one cell's modulus a fifth too high. The moduli are Voigt's averages, an upper bound. Neighbours are counted within 0.4 Å of the sum of their covalent radii but not across four-membered rings, and their means are over the atoms other than hydrogen. The mean bond length averages each kind of bond's median, and leaves out bonds to hydrogen. The formation energy is from the elements' crystals and molecules, whose runs had their own cutoff and k-meshes, with no correction. The electrons' responses are plain r²SCAN's. The spectrum is of independent electrons on a finer mesh, with the empty bands raised by HSE06's shift. The index is at 633 nm, from ε∞ in a finite field, with that spectrum's dispersion. A defect's absorption can pull a cell's index below √ε∞.", "check_against_measurements": {"summary": "Against measurements on deposited films, at their measured densities, this method's mean error, and its root-mean-square error in a change, were: Young's modulus 15% high and 31% (9 cases, and 4 with no value); index 31% high and 76% (10 cases, and 7 with no value); dielectric constant κ 4% low and 23% (13 cases, and 1 with no value). Over amorphous materials of all sorts, they were 1% high and 2% for 50 bond lengths, and 1% high and 13% for 53 coordination numbers. The index did no better than predicting no change. No formation energy or thermal conductivity was compared.", "properties": {"Young's modulus": {"bar": "missed, with an error in a change of 31%, against a bar of 22% and 143% for predicting no change", "least_change_taken_as_resolved": "37%"}, "dielectric constant κ": {"bar": "missed, with an error in a change of 23%, against a bar of 15% and 40% for predicting no change", "least_change_taken_as_resolved": "27%"}, "mean bond length": {"bar": "missed, with an error in a change of 2.7% among films, against a bar of 2% and 22% for predicting no change", "least_change_taken_as_resolved": "4%"}, "mean coordination number": {"bar": "missed, with an error in a change of 13% (15% among films), against a bar of 10% and 69% for predicting no change", "least_change_taken_as_resolved": "17%"}}, "failed": {"refractive index": "an error in a change of 76%, against a bar of 3.5% and 18% for predicting no change"}}, "atoms_in_the_cell": {"B": 36, "Si": 64}, "density_g_per_cm3": 2.259, "youngs_modulus_gpa": 131.87, "mean_coordination": 4.5, "mean_bond_length_angstrom": 2.132, "formation_energy_ev_per_atom": 0.339, "pressure_gpa": -2.84, "bulk_modulus_gpa": 81.446, "shear_modulus_gpa": 53.599, "failures": [], "structure_from_the_learned_potential": {"cubic_cell_side_angstrom": 11.714, "positions_angstrom": {"B": [[10.619, 9.298, 5.916], [0.741, 10.516, 8.491], [3.003, 10.721, 11.618], [10.944, 9.652, 2.218], [4.808, 11.664, 9.248], [11.07, 0.405, 6.514], [4.882, 10.117, 5.431], [4.803, 7.083, 4.974], [1.376, 7.854, 8.254], [2.358, 0.431, 10.911], [0.748, 2.675, 9.244], [5.877, 1.16, 8.404], [11.692, 10.28, 0.786], [2.245, 2.948, 6.074], [3.248, 10.418, 1.506], [7.87, 7.362, 5.62], [4.082, 11.701, 10.761], [0.789, 0.202, 7.508], [5.306, 7.518, 6.519], [1.041, 9.09, 9.482], [4.646, 10.844, 0.581], [0.918, 11.558, 5.767], [9.229, 9.354, 2.972], [11.169, 9.725, 9.314], [2.215, 9.507, 8.212], [11.394, 7.999, 9.016], [1.418, 10.396, 6.952], [3.571, 4.046, 6.003], [11.092, 10.922, 5.207], [0.625, 9.705, 5.507], [4.054, 8.475, 5.782], [5.367, 1.469, 6.852], [9.808, 10.874, 6.359], [5.315, 9.219, 6.807], [6.842, 8.059, 6.894], [4.145, 0.917, 7.938]], "Si": [[4.547, 3.769, 9.955], [8.07, 3.16, 11.177], [2.449, 5.646, 2.699], [4.388, 7.67, 9.582], [10.183, 11.154, 3.405], [6.689, 5.097, 2.842], [7.602, 9.081, 8.451], [4.275, 9.806, 8.479], [5.816, 6.42, 8.203], [2.109, 8.536, 6.405], [7.733, 8.957, 10.863], [11.385, 7.618, 6.968], [6.258, 10.814, 3.954], [7.556, 5.176, 0.609], [9.44, 8.193, 4.68], [5.34, 3.131, 5.859], [7.319, 3.867, 4.751], [9.836, 9.58, 7.921], [2.347, 7.203, 0.808], [5.634, 0.439, 1.874], [11.193, 6.691, 3.644], [2.449, 6.362, 9.032], [4.558, 7.38, 0.129], [7.917, 1.179, 0.897], [7.565, 4.801, 8.263], [10.527, 2.263, 6.134], [1.5, 9.265, 11.48], [5.259, 5.204, 0.039], [4.039, 2.203, 1.836], [0.622, 8.828, 3.603], [10.94, 3.481, 8.16], [1.927, 1.571, 2.645], [3.918, 4.896, 7.891], [6.657, 7.17, 3.984], [1.142, 3.338, 11.147], [4.497, 4.441, 2.18], [2.196, 1.194, 4.976], [6.587, 2.86, 9.317], [0.079, 2.788, 1.639], [0.74, 0.702, 9.687], [1.525, 11.566, 1.075], [0.437, 4.558, 3.179], [9.472, 4.488, 9.64], [3.284, 2.253, 11.314], [10.085, 7.817, 1.974], [2.207, 1.861, 7.839], [3.659, 5.536, 4.66], [0.513, 3.714, 5.383], [10.874, 5.317, 6.513], [7.213, 9.087, 2.595], [6.899, 11.27, 9.067], [10.731, 6.456, 10.272], [8.47, 5.467, 6.139], [4.202, 0.267, 5.77], [5.897, 9.216, 0.593], [2.705, 8.889, 2.558], [8.317, 11.527, 5.034], [8.402, 11.286, 10.928], [1.195, 5.702, 10.963], [4.603, 8.752, 3.843], [8.804, 2.09, 4.553], [9.768, 1.539, 2.418], [10.742, 10.965, 10.813], [8.978, 7.101, 0.048]]}}, "structure_relaxed_by_dft": {"cubic_cell_side_angstrom": 11.714, "positions_angstrom": {"B": [[10.639, 9.298, 5.913], [0.905, 10.533, 8.609], [2.99, 10.749, 11.655], [10.95, 9.638, 2.227], [4.754, 11.695, 9.247], [10.986, 0.406, 6.509], [4.804, 10.117, 5.461], [4.808, 7.074, 4.94], [1.373, 7.848, 8.227], [2.319, 0.447, 10.934], [0.85, 2.666, 9.163], [5.864, 1.177, 8.421], [11.675, 10.303, 0.799], [2.242, 2.976, 6.032], [3.234, 10.508, 1.561], [7.893, 7.335, 5.63], [4.061, 0.043, 10.781], [0.453, 11.703, 7.573], [5.333, 7.482, 6.482], [1.069, 9.07, 9.505], [4.644, 10.858, 0.589], [0.881, 11.599, 5.839], [9.229, 9.33, 2.987], [11.207, 9.732, 9.393], [2.259, 9.505, 8.219], [11.374, 8.029, 8.966], [1.417, 10.435, 6.99], [3.647, 4.016, 5.923], [11.086, 10.95, 5.193], [0.628, 9.724, 5.5], [4.043, 8.434, 5.798], [5.457, 1.471, 6.821], [9.767, 10.797, 6.352], [5.293, 9.174, 6.825], [6.851, 8.053, 6.905], [4.168, 0.962, 7.913]], "Si": [[4.547, 3.771, 9.95], [8.046, 3.134, 11.196], [2.409, 5.575, 2.664], [4.409, 7.65, 9.597], [10.123, 11.148, 3.416], [6.686, 5.112, 2.81], [7.6, 9.084, 8.455], [4.31, 9.765, 8.52], [5.869, 6.409, 8.214], [2.102, 8.541, 6.413], [7.697, 8.958, 10.857], [11.37, 7.599, 6.924], [6.211, 10.819, 3.972], [7.531, 5.181, 0.587], [9.456, 8.187, 4.698], [5.465, 3.142, 5.826], [7.383, 3.876, 4.676], [9.867, 9.48, 7.953], [2.328, 7.19, 0.853], [5.603, 0.453, 1.91], [11.207, 6.69, 3.528], [2.476, 6.358, 8.997], [4.525, 7.387, 0.149], [7.888, 1.162, 0.91], [7.588, 4.767, 8.251], [10.521, 2.294, 6.136], [1.512, 9.266, 11.487], [5.243, 5.23, 0.035], [4.023, 2.218, 1.855], [0.633, 8.813, 3.609], [10.975, 3.498, 8.169], [1.929, 1.547, 2.679], [3.956, 4.937, 7.824], [6.673, 7.153, 3.995], [1.16, 3.32, 11.142], [4.488, 4.449, 2.162], [2.177, 1.205, 5.01], [6.587, 2.864, 9.329], [0.073, 2.746, 1.612], [0.696, 0.713, 9.707], [1.508, 11.567, 1.101], [0.394, 4.508, 3.151], [9.472, 4.436, 9.657], [3.304, 2.257, 11.323], [10.069, 7.803, 1.886], [2.493, 2.307, 7.911], [3.688, 5.517, 4.577], [0.519, 3.748, 5.373], [10.874, 5.283, 6.537], [7.163, 9.066, 2.607], [6.905, 11.275, 9.012], [10.724, 6.45, 10.226], [8.485, 5.443, 6.129], [4.141, 0.253, 5.821], [5.884, 9.216, 0.599], [2.743, 8.932, 2.586], [8.272, 11.501, 5.053], [8.373, 11.281, 10.929], [1.202, 5.702, 10.92], [4.631, 8.749, 3.867], [8.819, 2.068, 4.552], [9.758, 1.512, 2.404], [10.72, 11.034, 10.831], [8.945, 7.093, 11.697]]}}, "run_times": ["melt and quenches on learned NEPs in LAMMPS, and an anneal on PET-MAD-S 1.6, 6 runs (100 atoms): 4,088 to 5,105 s each on 4 vCPUs (AMD EPYC).", "r²SCAN+rVV10 relaxation in VASP, 6 runs (100 atoms): 265 to 1,264 s each on 16 vCPUs (AMD EPYC, Intel Xeon).", "r²SCAN response to a field in VASP, with no result, 3 runs: 46 to 65 s each on 16 vCPUs (AMD EPYC).", "r²SCAN+rVV10 elastic constants in VASP, 6 runs (100 atoms): 498 to 1,369 s each on 16 vCPUs (AMD EPYC, Intel Xeon).", "HSE06 levels in VASP, 4 runs (100 atoms): 48 to 76 s each on 16 vCPUs (AMD EPYC, Intel Xeon).", "r²SCAN optical spectrum in VASP, 4 runs (100 atoms): 293 to 572 s each on 16 vCPUs (AMD EPYC).", "r²SCAN response to a field in VASP (100 atoms): 941 s on 16 vCPUs (Intel Xeon).", "r²SCAN+rVV10 force constants in VASP (100 atoms): 404 s on 16 vCPUs (Intel Xeon)."]}